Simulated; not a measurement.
{"step": "Ir(hfac)(CO)2* → Ir(CO)2* + hfac*", "covered_by": "NH*, 9 in the cell, or 5.6 a nm²", "abbreviations": {"hfac": "hexafluoroacetylacetonate, C5HO2F6"}, "face": "Ir(111)", "about": "Part of a network of reactions for the thermal atomic layer deposition of Ir on itself. The slab was cut from the crystal at rev-vdW-DF2's lattice (a = 3.859 Å), and is 11.1 Å thick, with its lowest 67% of atoms held. In rev-vdW-DF2's tests of this slab with Cl, CO and an adatom, a finer k-mesh than the energies' moved an energy of adsorption by up to 0.02 eV (1.0%), a wider cell (where the site was the same) by 0.05 eV (2.3%), and more held layers by 0.06 eV (2.9%), where the percentages are of those energies' mean size.", "method": "Plane-wave PAW DFT in our DFT code. rev-vdW-DF2 made the structures and vibrations, from starts that learned potentials proposed, and r²SCAN+rVV10, optB88-vdW and RPBE are single points on those structures. optB88-vdW is close kin to rev-vdW-DF2, so their agreement shows little. RPBE has no dispersion, so it binds large fragments too weakly, to the slab and to each other. A star marks what is adsorbed. Energies are electronic, with no zero-point energy unless they say so. PET-MAD ran with D3 dispersion. The slab is Ir150, with its lowest 100 atoms held, in a cell of 1.61 nm² by 30 Å, with a dipole correction. Its k-mesh is 2×2 shifted for structures and 3×3 shifted for energies, which are extrapolated from a Gaussian smearing of 0.2 eV. Each energy had a search for lower electronic states. rev-vdW-DF2's also tested for a magnet, and the other methods have spin only where it found one. In a bond or a structure the slab's atoms are marked (s) and the layer's (l), and z is from the slab's highest atom under the layer alone. Atoms count as bonded within 1.22 times the sum of their covalent radii plus 0.1 Å, and hollows of different stacking aren't told apart. Wavenumbers are with the slab held still, so by the reduced mass the stretch of a bond to one of its atoms is too low, by up to about half where that atom is much the lighter. The layer is held still too, so the stretch of a heavy atom's bond to one of its light atoms can be several times too low. The layer's copies are spectators, and whatever the equation names is added to them. Every structure has that same count, which stay whole on the slab but are arranged anew, and its energy is taken against the layer alone, as its own search arranged it, which needn't be the lowest way. What is added can squeeze the spectators into the rest of a small cell, which can cost more than on a wide face at this coverage. Only a metal atom that is added, bare or in a complex, may bond to spectators, and not if one of its ligands is their like. Any other bond to one counts as another species, and so as another step. Whether such a layer would form, or last at a process's temperature, isn't tested here. Each reactant and product is at its lowest found, in a cell of its own with the whole layer. But Ir(hfac)(CO)2* was sought by landing the free molecule, so a lower form may lie behind a barrier. A path may pass through such a form, and the values still count from the given one.", "the_layer_alone_in_rev-vdW-DF2": {"copies_by_their_bonds": {"N to 3 Ir": 9}}, "search": "The learned potential PET-MAD began 32 scans, tried tops in 208 further arrangements of the spectators, and refined the lowest. DFT tried 3 of its lowest paths, and a lower one may exist. Moves between sites, of the spectators too, are taken to be faster than the step.", "known_errors": ["Against 15 barriers of small molecules on Ru, Rh, Ir and NiAl, derived from measurements (three are those of functionals that match molecular beams, one of them RPBE), the mean absolute error was 0.41 eV (46% of the mean size) in rev-vdW-DF2, 0.50 (55%) in r²SCAN+rVV10, 0.35 (39%) in optB88-vdW and 0.16 (18%) in RPBE. On average rev-vdW-DF2 put the 7 from the gas 0.56 eV (77%) too low, the 5 splittings on the surface 0.29 eV (31%) too low and the 3 recombinations 0.28 eV (22%) too high. In rev-vdW-DF2, 29 differences between them of over 0.2 eV (0.87 on average) were 58% off, and 86% had the right sign. So rev-vdW-DF2 missed our pass mark (0.2 eV and 25%, with differences under 50% off and 85% right in sign). RPBE met it. Trends between faces are barely tested. No measured case had a halogen, a precursor or a large ligand, or was on Mo or a silicide.", "In all 26 whole reactions that were checked against tabulated enthalpies (of metal halides, carbonyls and RuO₄), all four methods put the way from the gaseous precursor to the film too far uphill, by a mean 1.6 to 1.9 eV a molecule (47% to 57% of the mean size). Their spread doesn't show this error, and how it's shared among the steps is unknown.", "That check is of clean faces. Among spectators only two values were checked, water's binding among O on Ru and CO's barrier to burning among O on Rh (with 0.44 of a layer, against the measured 0.5), and the mean absolute error was 0.18 eV (20% of the mean size) in rev-vdW-DF2, 0.33 (37%) in r²SCAN+rVV10, 0.18 (21%) in optB88-vdW and 0.27 (30%) in RPBE. These are too few for a pass.", "A lower arrangement may exist. A fragment that is no step's reactant has seldom had such a start.", "Of 161 random states and tops on covered faces, a search twice as long from another seed found one lower by over 0.1 eV for 29 (18%), by 1.12 eV at most, and only a higher one for 25. It found one for 1 of the 2 that had none.", "In 14 random cases with no spin in the narrower cells, VASP's r²SCAN+rVV10 gave the saddles' heights over their two ends within 0.008 eV of this program's on average (1.0% of their mean size), and 0.04 eV at worst."], "outcome": "The top is a saddle that was converged on DFT's forces, with a negative curvature along its mode. DFT relaxations from its two sides gave the structures before and after it. Those could stop at 0.05 eV/Å, so either may be a shelf and no true minimum.", "top_above_the_reactants_eV": {"covered": {"r²SCAN+rVV10": 1.44, "optB88-vdW": 1.73, "RPBE": 2.49}, "clean": {"rev-vdW-DF2": 0.85, "r²SCAN+rVV10": 0.81, "optB88-vdW": 0.87, "RPBE": 0.88}}, "top_above_the_free_molecule_eV": {"covered": {"r²SCAN+rVV10": -1.85, "RPBE": 2.03, "signs": "differ, but only by RPBE's"}, "clean": {"rev-vdW-DF2": -2.0, "r²SCAN+rVV10": -2.8, "optB88-vdW": -1.97, "RPBE": 0.81}}, "rise_of_the_top_from_the_clean_face_eV": {"r²SCAN+rVV10": 0.95, "optB88-vdW": 0.86, "RPBE": 1.22, "signs": "agree"}, "entrance": "PET-MAD pressed the molecule through the layer onto the slab and lifted it off in several ways, and DFT relaxed only the highest point of the lowest one or two, with the height of its centre held and springs that keep its bonds from stretching far, which can raise it. A point whose layer then moved by over 0.8 Å is passed over, so the easiest way in may be lower. It lay 3.8 Å from the slab, and at -0.87 eV against the free molecule in rev-vdW-DF2. So no clear barrier over the gas was seen, but the potential may hide one further in.", "rates": {"about": "By transition-state theory, at kT/h over the highest in free energy of the top and the two sides, with no tunnelling, diffusion or count of equivalent paths. Where two fragments meet, a constant is per site, and is to be multiplied by both coverages. The adsorbate's atoms vibrate harmonically on a rigid slab, with imaginary modes and those under 50 cm⁻¹ raised to that, which understates the entropy of what is loosely bound. They leave out the layer's own vibrations and the entropy of its arrangements. The products apart have no energy here, so no rise to them is counted.", "°C": [200, 300, 400], "forward": {"rev-vdW-DF2_zero_point_change_to_the_top_eV": -0.08, "rev-vdW-DF2_prefactor_over_the_top_at_300_°C_per_s": "1.1e+12", "log10_rate_constant_per_s": {"rev-vdW-DF2": [-4.5, -1.6, 0.4], "r²SCAN+rVV10": [-2.5, 0.1, 1.9], "optB88-vdW": [-5.6, -2.5, -0.3], "RPBE": [-13.7, -9.2, -6.0], "range": [11.2, 9.3, 7.9], "range_without_RPBE": [3.1, 2.6, 2.2]}}, "from_the_gas": {"about": "Of an ideal gas that is trapped at every collision, and then either leaves or takes this step, on 15 sites a nm². It assumes a free way to where the path begins, which may be a ready hole in the layer, so the real chance may be orders of magnitude lower.", "collisions_per_site_and_s_at_10_Pa": [3800.0, 3400.0, 3200.0], "log10_chance_per_collision_if_the_way_in_is_free": {"rev-vdW-DF2": [0.0, 0.0, 0.0], "r²SCAN+rVV10": [0.0, 0.0, 0.0], "optB88-vdW": [0.0, 0.0, 0.0], "RPBE": [-28.2, -24.4, -21.8], "range": [28.2, 24.4, 21.8], "range_without_RPBE": [0.0, 0.0, 0.0]}}}, "in_rev-vdW-DF2": {"apart": {"Ir(hfac)(CO)2*": "Ir to 3 Ir; C to 1 Ir (×2)"}, "along_the_path": {"before": {"eV_against_the_top_on_the_structures_mesh": -0.58, "parting_Ir1–O6_Å": 2.15, "bonded": "Ir to 3 Ir; C to 1 Ir (×4); O to 1 Ir (×2)"}, "top": {"eV_against_the_top_on_the_structures_mesh": 0.0, "parting_Ir1–O6_Å": 2.76, "bonded": "Ir to 2 Ir; C to 1 Ir (×4); O to 1 Ir (×2)"}, "after": {"eV_against_the_top_on_the_structures_mesh": -0.38, "parting_Ir1–O6_Å": 3.45, "bonded": "Ir to 3 Ir; C to 1 Ir (×4); O to 1 Ir (×2)"}}, "at_the_top": {"bonds_to_the_slab_Å": {"Ir1–Ir(s)": [2.54, 2.73], "C2–Ir(s)": [2.04], "O6–Ir(s)": [2.06], "C7–Ir(s)": [2.19], "C8–Ir(s)": [2.14], "C10–Ir(s)": [2.26], "O11–Ir(s)": [2.1]}, "own_bonds_Å": {"Ir1–C2": 1.96, "C2–O3": 1.19, "Ir1–C4": 1.83, "C4–O5": 1.17, "O6–C7": 1.38, "C7–C8": 1.49, "C8–C10": 1.46, "C10–O11": 1.33, "C10–C12": 1.54, "C12–F13": 1.36, "C12–F14": 1.36, "C12–F15": 1.36, "C7–C16": 1.53, "C16–F17": 1.36, "C16–F18": 1.37, "C16–F19": 1.35}, "bader_charge_e": -1.47, "bader_charges_e": {"Ir1": 0.38, "C2": 0.78, "C4": 0.85, "O5": -1.13, "O6": -0.96, "C7": 0.51, "C8": -0.08, "C10": 0.62, "O11": -1.0, "C12": 1.71, "F13": -0.64, "F14": -0.61, "F15": -0.64, "C16": 1.7, "F17": -0.62, "F18": -0.64, "F19": -0.64}, "work_function_eV": {"the_layer_alone": 3.59, "with_it": 4.69}, "wavenumbers_cm-1": "53i 38 46 58 64 68 69 80 82 85 90 116 132 172 176 201 234 234 244 297 302 354 372 385 395 431 446 468 471 483 496 509 512 545 546 564 605 641 687 725 780 801 911 962 989 1038 1054 1070 1077 1134 1171 1194 1258 1366 1729 1903 3054", "to_the_nearest_spectators_Å": ["F18–H(l) 2.40", "F13–H(l) 2.42", "F19–H(l) 2.56"]}}, "notes": ["On the clean face, the reactants are still whole on both sides of the saddle, so it only changes how they're bound."], "run_times": ["a search for a fragment's layers with the learned potential PET-MAD (200 atoms): 5,851 s on 16 vCPUs (AMD EPYC).", "anneals by molecular dynamics, and relaxations with a learned potential, and not DFT (168 atoms): 184 s on one shared H100.", "relaxations with a learned potential, and not DFT (168 atoms): 2 s on one shared H100.", "rev-vdW-DF2 relaxation of a slab in our DFT code, 5 runs (168 atoms): 226 to 295 s each on 16 vCPUs (AMD EPYC).", "a run of our DFT code that needed more memory, 3 runs (168 to 187 atoms): 270 to 395 s each on 16 vCPUs (AMD EPYC, Intel Xeon).", "rev-vdW-DF2 single point on a slab in our DFT code, with a search for lower electronic states, 3 runs (168 to 187 atoms): 961 to 1,170 s each on 32 vCPUs (AMD EPYC).", "a search for a fragment's poses with the learned potential PET-MAD (169 atoms): 2,943 s on 16 vCPUs (AMD EPYC).", "a search for a step's saddles with the learned potential PET-MAD, 2 runs (169 to 187 atoms): 3,702 to 6,809 s each on 16 vCPUs (AMD EPYC, Intel Xeon).", "a search for a fragment's poses among spectators with the learned potential PET-MAD (187 atoms): 1,814 s on 16 vCPUs (AMD EPYC).", "rev-vdW-DF2 search for a saddle and its ends in our DFT code, with the learned potential PET-MAD choosing the steps (187 atoms): 12,466 s on 16 vCPUs (Intel Xeon).", "r²SCAN+rVV10 single point on a slab in our DFT code, with a search for lower electronic states, 2 runs (168 to 187 atoms): 834 to 1,034 s each on 16 vCPUs (AMD EPYC, Intel Xeon).", "optB88-vdW single point on a slab in our DFT code, with a search for lower electronic states, 2 runs (168 to 187 atoms): 292 to 304 s each on 16 vCPUs (AMD EPYC).", "RPBE single point on a slab in our DFT code, with a search for lower electronic states, 2 runs (168 to 187 atoms): 168 to 228 s each on 16 vCPUs (AMD EPYC).", "rev-vdW-DF2 single point on a slab in our DFT code, with a search for lower electronic states (168 atoms): 190 s on 16 vCPUs (Intel Xeon).", "rev-vdW-DF2 force constants of an adsorbate by finite differences in our DFT code, 4 runs (187 atoms): 1,599 to 2,189 s each on 16 vCPUs (AMD EPYC, Intel Xeon)."]}